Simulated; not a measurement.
{"formula": "CeCoCl6", "space_group": "P-1", "property": "effective masses", "method": {"name": "r²SCAN+U+rVV10 without spin–orbit coupling or phonons, as the bare bands' conductivity masses, averaged over each edge's carriers at 300 K", "program": "The DFT code and BoltzTraP2 26.3.1"}, "notes": ["A carrier's mass is the harmonic mean over directions.", "The distance to the next band is the least at one k-point, among the states within 0.1 eV of the edge.", "The moments are held in their order, which a real crystal may have lost at 300 K. Another order, even of nearly the same energy, can halve or double a heavy mass.", "Values are capped at 50 mₑ. A heavier mass is only rough, and the interpolation's noise can make it far too light.", "These masses can depend strongly on the U, and with the same U two codes differed by a quarter in one of our tests. Real carriers in such a crystal may hop as small polarons, which are left out.", "The remaining notes are on the crystal's structure and ground state.", "The crystal's structure is within 0.1 Å of space group C2/m.", "In our tests on five chlorides and bromides, the gap in r²SCAN with a U was up to 1.5 eV too narrow.", "r²SCAN+U+rVV10 can choose the wrong magnetic order, or give one to a crystal that really has none.", "With a U, an order of the d orbitals can distort a crystal far more than it really does."], "caution": "Some of these results are doubtful; see the notes after them.", "values": {"electron_mass_mₑ": "over 50", "electron_masses_by_direction_mₑ": {"at 19° from the normal to the ac plane": "over 50", "at 20° from c": "over 50", "at 5° from a": "over 50"}, "electron_mass_within_layers_mₑ": "over 50", "electron_density_of_states_mass_mₑ": 34, "effective_density_of_conduction_states_at_300_K_per_cm3": 5e+21, "distance_to_the_next_conduction_band_of_its_spin_eV": 0.05, "hole_mass_mₑ": 4.3, "hole_masses_by_direction_mₑ": {"at 18° from [111]": 1.7, "at 2° from b": 9.6, "at 16° from [10−1]": "over 50"}, "hole_mass_within_layers_mₑ": 3.5, "hole_density_of_states_mass_mₑ": 8.7, "effective_density_of_valence_states_at_300_K_per_cm3": 6.5e+20, "distance_to_the_next_valence_band_of_its_spin_eV": 0.1}, "structure": {"cell": {"a": 6.265, "b": 6.28, "c": 6.286, "alpha": 98.84, "beta": 98.6, "gamma": 119.68}, "sites": [["Ce", "1a", 0, 0, 0], ["Co", "1h", 0.5, 0.5, 0.5], ["Cl", "2i", 0.1128, 0.4313, 0.2646], ["Cl", "2i", 0.2544, 0.2514, 0.7396], ["Cl", "2i", 0.4303, 0.1119, 0.2657]], "relaxed_in": "r²SCAN+U+rVV10 (U = 2.3 eV on Co)", "starting_structure": "a calculated one from the Alexandria database"}, "ground_state": {"method": "r²SCAN+U+rVV10", "program": "dft", "energy_above_hull_meV_per_atom": 61, "magnetic_order": "antiferromagnetic"}, "notes_on_the_results": {"notes": ["Electrons: 3900 mₑ at 19° from the normal to the ac plane, 5800 at 20° from c and 6900 at 5° from a, with a harmonic mean of 5200. Within the layers the mass runs from 4300 mₑ at 12° from [111] to 5800 at 12° from [11−1], with a harmonic mean of 4900. Their density-of-states mass, with all bands and valleys, is 34.2 mₑ. At the edge's own wavevector, the next band of its spin lies 0.05 eV higher. Among the states within 0.1 eV of the edge, that vertical distance is no smaller.", "Holes: 1.72 mₑ at 18° from [111], 9.64 at 2° from b and 99 at 16° from [10−1], with a harmonic mean of 4.30. Within the layers the mass runs from 1.84 mₑ at 7° from [111] to 37.6 at 7° from [11−1], with a harmonic mean of 3.50. Their density-of-states mass, with all bands and valleys, is 8.74 mₑ. At the edge's own wavevector, the next band of its spin lies 0.19 eV lower. Among the states within 0.1 eV of the edge, that vertical distance falls to about 0.10 eV.", "The gap of these bands, 1.36 eV, is well under HSE06's, 2.59, but HSE06 can overstate the gaps of such compounds, so either may be the nearer.", "The conduction band may be cerium's 4f, which r²SCAN misplaces.", "The magnetic cell is twice as large as the crystal's primitive cell. That folds the bands, so the next band can be the same one, brought from another wavevector.", "The remaining notes are on the crystal's structure and ground state.", "The crystal's relaxation began in space group C2/m with 8 atoms in the primitive cell, and didn't keep that symmetry."], "on_the_method": {"known_error": "We have no test on magnets or on bands as narrow as its electrons' and holes', whose masses depend strongly on the functional and the U, and whose real carriers often hop as small polarons."}}, "run_times": {"this_property": ["r²SCAN+U+rVV10 single point with band energies, 6 runs (16 atoms, 96 k-points, spin-polarised): from 66 s (bands at 268 k-points) to 4.7 min (bands at 299 k-points) on 16 vCPUs, summing to 17 min.", "BoltzTraP2, band interpolation and Boltzmann transport (16 atoms, 42 bands, 602 irreducible k-points): 14 s on 4 vCPUs (AMD EPYC).", "Together these used 4.7 vCPU-hours."]}}